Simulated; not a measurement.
{"formula": "Ag3Bi7S12", "space_group": "C2/m", "property": "Bader charges", "method": {"name": "r²SCAN, with Bader's analysis of the density", "program": "our DFT code", "known_error": "In our tests on over 100 crystals, our DFT code's and VASP's mean charges of an element differed by 0.01 e in the median, and by about 0.3 e at most, in perchlorates, where our DFT code's match a calculation with all the electrons."}, "notes": ["Sites are numbered by element in the order of the structure's list, and are given only where an element's atoms differ by 0.05 e or more.", "A Bader charge is not an oxidation state: in a salt it's usually smaller, and in an alloy it also counts how the atoms share the space.", "Our own script averages the atoms' charges, and gives any maximum of the density on a bond between two like atoms of a non-metal or metalloid to those atoms.", "The values leave out spin–orbit coupling.", "The remaining notes are on the crystal's structure and ground state.", "The ground state's two gaps alone don't show whether spin–orbit coupling has inverted the bands.", "r²SCAN puts Cu's and Ag's filled d levels too high, so such a compound's gap is typically 0.6 to 1.1 eV too narrow, and can close.", "With spin–orbit coupling a gap in r²SCAN is usually too narrow, unless the bands are inverted, so it needn't be nearer the real one than the gap without."], "structure": {"cell": {"a": 13.394, "b": 4.044, "c": 20.38, "beta": 101.67}, "sites": [["Ag", "2a", 0, 0, 0], ["Ag", "4i", 0.2966, 0, 0.5849], ["Bi", "2c", 0, 0, 0.5], ["Bi", "4i", 0.0792, 0, 0.2335], ["Bi", "4i", 0.2408, 0, 0.9117], ["Bi", "4i", 0.3822, 0, 0.3279], ["S", "4i", 0.0241, 0, 0.3672], ["S", "4i", 0.1241, 0, 0.1123], ["S", "4i", 0.2736, 0, 0.7071], ["S", "4i", 0.3496, 0, 0.4689], ["S", "4i", 0.3615, 0, 0.0287], ["S", "4i", 0.4341, 0, 0.2051]], "relaxed_in": "r²SCAN", "starting_structure": "a calculated one from the Materials Project"}, "values": {"mean_charges_e": {"Ag": 0.48, "Bi": 1.35, "S": -0.91}, "charges_of_unlike_sites_e": {"S1": -0.94, "S2": -0.88, "S3": -0.96, "S4": -0.92, "S5": -0.84, "S6": -0.9}, "mean_basin_volumes_Å3": {"Ag": 20.0, "Bi": 22.6, "S": 26.8}}, "ground_state": {"method": "r²SCAN", "program": "our DFT code", "energy_above_hull_meV_per_atom": 4, "magnetic_order": "none"}, "run_times": {"this_property": ["Our DFT code, r²SCAN single point with Bader charges (22 atoms, 80 k-points): 13 s on 16 vCPUs (AMD EPYC)."]}}